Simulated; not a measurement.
{"formula": "Pu2Ru2CP2", "space_group": "C2/m", "property": "magnetic ground state among collinear orders", "method": {"name": "r²SCAN", "program": "dft", "known_error": "On compounds of Ce, Yb and the actinides in our tests, it told rightly whether a magnet has a net moment or is an antiferromagnet in 29 of 41, and gave moments to 30 of 43 that have no magnetic order."}, "notes": ["The moments are spins alone, and a site's is that within a sphere whose radius is about 0.4 of its atom's shortest bond.", "The values with spin–orbit coupling rest on a further run, with no atom moved and the spins started along c. All the others leave it out. A small change in an actinide's spin doesn't show that the coupling matters little.", "A partly filled 5f shell has several states in r²SCAN, and a calculation can end in one that is up to 0.1 eV per atom above the lowest, with another gap and another ranking of the magnetic orders. In our tests, r²SCAN's volumes for metals with moments on plutonium ran from 6% too small to 10% too large.", "The moments on plutonium are the spins alone, without the orbital moment, which opposes the spin and is usually as large or larger. The real moments on plutonium, and their order, may be quite different, and in many such metals they vanish. With five 5f electrons plutonium's real moment is about 1 μB at most, and with six it is zero, so a larger spin here doesn't mean a larger real moment.", "The fillings of the 5f orbitals in these states weren't compared, so some of the difference between them may not be a coupling of the spins.", "DFT can miss strong correlation in the 5f bands of plutonium, so the real states at the Fermi level may be quite different.", "r²SCAN can give a metal moments that are too large, or that the real one lacks, and can choose the wrong order."], "caution": "Some of these results are doubtful; see the notes after them.", "structure": {"cell": {"a": 10.943, "b": 3.939, "c": 6.612, "beta": 123.96}, "sites": [["Pu", "4i", 0.4414, 0, 0.6835], ["Ru", "4i", 0.1954, 0, 0.0831], ["C", "2a", 0, 0, 0], ["P", "4i", 0.1871, 0, 0.7172]], "relaxed_in": "r²SCAN", "starting_structure": "a calculated one from the Alexandria database"}, "values": {"magnetic_order": "antiferromagnetic", "kind_of_order_is_decided_in_this_method": true, "net_moment_μB_per_formula_unit": 0.0, "site_moments_μB": {"Pu": [4.71, -4.71]}, "with_spin_orbit": {"sizes_of_spin_moments_μB": {"Pu": 4.47}}, "without_it_on_the_same_k_points": {"sizes_of_spin_moments_μB": {"Pu": 4.71}}, "list_of_orders": [{"order": "the ground state's order (spins opposed in none of the Pu–Pu pairs at 3.37 Å, all at 3.62 Å and half at 3.96 Å)", "energy_meV_per_magnetic_atom": -41}, {"order": "spins opposed in none of the Pu–Pu pairs at 3.37 Å, none at 3.62 Å and half at 3.96 Å", "energy_meV_per_magnetic_atom": -30}, {"order": "spins opposed in none of the Pu–Pu pairs at 3.37 Å, all at 3.62 Å and none at 3.96 Å", "energy_meV_per_magnetic_atom": -22}, {"order": "spins opposed in none of the Pu–Pu pairs at 3.37 Å, none at 3.62 Å and 3/4 at 3.96 Å", "energy_meV_per_magnetic_atom": -19.6}, {"order": "parallel spins", "energy_meV_per_magnetic_atom": 0}, {"order": "spins opposed in all of the Pu–Pu pairs at 3.37 Å, all at 3.62 Å and half at 3.96 Å", "energy_meV_per_magnetic_atom": 24}]}, "ground_state": {"method": "r²SCAN", "program": "dft", "energy_above_hull_meV_per_atom": 0}, "notes_on_the_results": {"notes": ["By their coarse meshes of k-points, the list's energies can be several meV off.", "Spins are parallel out to 3.32 Å, and opposed in all of the Pu–Pu pairs at 3.63 Å and in none at 3.94 Å.", "This is the lowest state found from 12 collinear starts. The list's distances and energies, per Pu, are from rougher runs with fewer k-points, on the structure relaxed from parallel spins. With the two compared states relaxed and with the full k-points, this state lies 44 meV per Pu below parallel spins. The list leaves out further states, from −4.5 up."]}}